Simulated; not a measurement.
{"property": "migration barrier of a dopant or an impurity", "host": "La2O3", "host_structure": "hexagonal", "guest": "Ti", "defect": "interstitial Ti", "charge": 2, "unpaired_electrons": 2, "choice_of_charge": "A rough first look in r²SCAN tried the charges +4, +3 and +2. This one was taken as the lowest of those over part of the gap. It needn't be the stable one at a given Fermi level.", "definition": "The highest point of the lowest path that was found on which the guest can travel without end in at least one direction, counted from the defect's lowest form (a form is a relaxed local minimum), at a fixed charge and spin. As for diffusion in equilibrium, the path needn't pass through that form, though a guest that starts there has to get out of it first. The guest may take a host atom's site while that atom stays beside it (within 3.3 Å for the lowest form, unless the path has a lower one, and about 4.7 Å on the way, or 0.3 Å more in the larger cell). It leaves out the energy to form the defect, and any trapping at others.", "method": "Plane-wave PAW DFT in our DFT code, on the host's r²SCAN lattice, with the supercell fixed and all atoms free. Forms were relaxed from many starts and joined by climbing-image elastic bands, in r²SCAN at 420 eV, in 90 sites with one mean-value k-point. The search then went on from its low forms and hops in 240 sites with the Γ point. In all it took 146 relaxations and 77 bands in r²SCAN. r²SCAN's barrier is from single points on the deciding structures, at 520 eV with one mean-value k-point. HSE06's adds to each of those the change from r²SCAN to HSE06 in the 90-site cell, where both relaxed the forms and the bands. HSE06 had no search of its own. The number of unpaired electrons was held, and a path on which it changes could be lower. A charged cell has a uniform background, and no correction, which would nearly cancel in a barrier. There is no zero-point, thermal, spin–orbit or added dispersion term.", "known_errors": "Against measured barriers of interstitials, r²SCAN missed 13 in covalent semiconductors, mostly silicon, by 0.11 eV on average (at worst 0.75 too low); 5 of H, Li and He in TiO₂, SnO₂ and In₂O₃ by 0.42 eV on average (at worst 1.15 too low); and 10 loosely measured ones, most in nitrides, by 0.43 eV on average (at worst 1.15 too low). HSE06 did about as well. None was of a halogen or in HfO₂, ZrO₂ or Al₂O₃, and a measured barrier can include trapping or be along a harder direction. The search can miss a lower form or path. A second one, with other random starts and twice the effort, moved 3 of 97 barriers by over 0.1 eV. VASP, on the same structures, came within 0.02 eV of 18 r²SCAN barriers of closed-shell defects in hosts with a gap, on average, and 0.11 at worst.", "doubts": ["Some of these results are doubtful; see the notes after them."], "migration_barrier_eV": {"r2SCAN": 1.52, "HSE06": 1.44}, "r2SCAN_barrier_is_for_travel": "within the (0 0 1) plane", "directions": {"about": "These are r²SCAN's as relaxed, and those by extent count from form A. Directions and planes are in the conventional cell, and stand for their equivalents, which together may span more dimensions than one path does. All but the lowest had a lighter search, and so are upper bounds.", "r2SCAN_barriers_by_extent_of_travel_eV": {"within the (0 0 1) plane": 1.52}}, "path": {"about": "Structures and energies here are r²SCAN's as relaxed, before the final single points, and energies count from form A. A letter stands for all of a form's copies by symmetry, and a hop may be taken either way. Up to five of the lowest forms are listed, with those on the path. Other atoms than those named may lie well off their sites.", "forms": {"A": {"r2SCAN_energy_eV": 0.0, "is": "Ti between the sites. Nearest to the guest are 6 O at 2.23 to 2.24 Å."}, "B": {"r2SCAN_energy_eV": 1.05, "is": "Ti between the sites. Nearest to the guest are 3 O at 1.91 to 1.98 Å."}, "C": {"r2SCAN_energy_eV": 1.22, "is": "Ti between the sites. Nearest to the guest are 4 O at 1.96 to 1.98 Å and 1 La at 2.41 Å."}, "D": {"r2SCAN_energy_eV": 1.45, "is": "Ti between the sites. Nearest to the guest are 4 O at 1.87 to 2.06 Å."}, "E": {"r2SCAN_energy_eV": 1.66, "is": "Ti between the sites. Nearest to the guest are 4 O at 1.94 to 2.12 Å."}}, "hops": [{"hop": 1, "between": ["A", "C"], "largest_moves": "Ti by 2.3 Å", "r2SCAN_energies_along_it_eV": [0.0, 0.06, 0.23, 0.83, 1.07, 1.14, 1.36, 1.52, 1.38, 1.22], "is_the_highest": true, "its_moments_or_occupations_change_on_the_way": true}], "a_sequence_of_hops_that_repeats": [1, 1], "at_the_highest_saddle": "Nearest to the guest are 3 O at 1.84 to 1.93 Å."}, "r2SCAN_as_relaxed_by_sites_in_the_supercell_eV": {"90": 1.45, "240": 1.52}, "structures": {"about": "The cells are the host's r²SCAN ones. The atoms are those within 4.5 Å of the guest, in Å from it, as r²SCAN relaxed them. The saddle needn't lie beside the lowest form.", "space_group": "P-3m1 (164)", "conventional_cell_ang": [[3.936, 0.0, 0.0], [-1.968, 3.408, 0.0], [0.0, 0.0, 6.124]], "supercell_ang": [[15.743, 0.0, 0.0], [-7.872, 13.634, 0.0], [0.0, 0.0, 18.372]], "lowest_form": ["Ti 0.00 0.00 0.00", "O -1.78 1.03 -0.88", "O 1.78 1.02 -0.88", "O 0.00 -2.05 -0.88", "O -1.77 -1.02 0.90", "O 0.00 2.04 0.90", "O 1.77 -1.02 0.90", "La 0.00 2.41 -1.72", "La -2.09 -1.21 -1.72", "La 2.09 -1.21 -1.72", "La -2.09 1.21 1.75", "La 0.00 -2.41 1.75", "La 2.09 1.20 1.75", "O 0.00 0.00 -3.14", "O 0.00 0.00 3.19"], "highest_saddle": ["Ti 0.00 0.00 0.00", "O -0.45 -1.59 0.81", "O -0.43 0.37 -1.82", "O 1.16 1.35 0.75", "O -1.98 1.28 0.75", "La -0.57 0.55 2.54", "La -0.42 -2.16 -1.98", "La 1.74 1.64 -1.91", "La -2.47 1.57 -1.69", "O 1.55 -0.73 3.11", "O 1.46 -3.10 -0.95", "O 3.51 0.47 -0.95", "La 1.52 -3.01 1.50", "La 3.41 0.38 1.48", "O 1.81 -0.93 -3.23", "O -2.30 -3.05 -0.94", "O 3.48 -1.89 0.86", "O -2.50 -0.75 3.12", "La -2.39 -3.02 1.51", "O 1.59 3.73 -0.93", "O -0.47 2.81 3.11", "La 3.45 -1.87 -1.58", "O -2.62 -0.93 -3.19", "La 1.52 3.75 1.50", "O -0.40 2.92 -3.18", "O -4.33 0.40 -0.90"]}, "notes_on_the_results": {"doubts": ["The lowest form's or the saddle's largest moves, in the smaller cell and then in HSE06, add up to over 0.8 Å, so HSE06's value is less sure."]}, "warnings_in_any_run_including_those_set_aside": {"cutoff_below_recommended": "The cutoff of 420 eV is below the recommended 500 eV.", "changed_orbitals": "An atom's p, d or f electrons moved to other orbitals or atoms between two SCF runs.", "changed_spin": "The magnetic moment of an atom or the cell changed by 0.6 Bohr magnetons between two SCF runs.", "neb_electronic_states": "The barrier may be based on energies from two different electronic states.", "neb_end_point": "The last end point is at least 0.009 eV higher than another geometry on the same side of the energy maximum, so the barrier from this end point is underestimated."}, "run_times": ["a first look at one charge, with several r²SCAN relaxations side by side, in our DFT code (91 atoms): 965 s on 16 vCPUs (AMD EPYC).", "a stretch of the search, which is many r²SCAN relaxations and elastic bands, in our DFT code, 13 runs (91 to 241 atoms): 1,150 to 7,845 s each on 16 vCPUs (AMD EPYC, Intel Xeon).", "r²SCAN single point, in our DFT code, 4 runs (91 atoms): 15 to 42 s each on 16 vCPUs (AMD EPYC).", "a stretch of the search, which is many r²SCAN relaxations and elastic bands, in our DFT code, 5 runs (241 atoms): 1,382 to 7,307 s each on 32 vCPUs (AMD EPYC).", "r²SCAN single point, at the higher cutoff and on the finer mesh, in our DFT code, 2 runs (241 atoms): 249 to 371 s each on 16 vCPUs (AMD EPYC).", "relaxations in r²SCAN and then in HSE06, in our DFT code (91 atoms): 327 s on 16 vCPUs (AMD EPYC).", "elastic bands in r²SCAN and then in HSE06, with their ends' relaxations, in our DFT code (91 atoms): 1,966 s on 16 vCPUs (AMD EPYC).", "elastic bands in r²SCAN and then in HSE06, with their ends' relaxations, in our DFT code (91 atoms): 4,102 s on 32 vCPUs (AMD EPYC).", "HSE06 single point, in our DFT code (91 atoms): 166 s on 16 vCPUs (AMD EPYC)."]}